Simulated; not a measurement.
{"property": "binding energies and charge levels of a defect pair", "host": "bixbyite Sc₂O₃", "formula": "Sc2O3", "space_group": "Ia-3", "defect": "Zr on a site of Sc next to an interstitial H", "symbol": "Zr_Sc–H_i", "method": "The defects' values and the gaps are calculated by DFT, and not measured. The main ones are the hybrid HSE06's, with PBE0's and r²SCAN's beside them where those were obtained. The program is the DFT code, a plane-wave PAW code, at 420 eV, with one mean-value k-point in each supercell. In every functional the cell is held at r²SCAN's lattice, and the host's sites and the distances between them are r²SCAN's. At each charge r²SCAN relaxed many starts in the small cell (sites, bonds made or broken, spins and random moves), and the best of those in the main cell. HSE06 then relaxed the best few at the charges that might be stable, with further starts where a carrier might settle on one atom. PBE0, whose gap is wider, relaxed HSE06's lowest states again. Charged cells have Kumagai and Oba's correction (Phys. Rev. B 89, 195205), by our own code, with the static permittivity. Band edges are the perfect crystal's in the same functional, a hybrid's from a coarse mesh plus r²SCAN's change to a fine one, and they aren't shifted to the measured gap. As a check of the size, r²SCAN's lowest structures were relaxed again in the large cell. There is no spin–orbit coupling, dispersion term or vibrational energy. Each run's spin is collinear and fixed. Open shells with no net spin were tried only on dangling bonds in a covalent crystal, or where some moments had turned over by themselves. Holes on separate anions were mostly tried only with parallel spins, so their net spin is undecided.", "known_error": "Against 60 measured levels of pairs, most of them in Si and none a deep one in an oxide, this method's HSE06 missed by 0.09 eV on average and by at most 0.42, so close levels or spins may be in the wrong order, and 14 of the 60 came out metastable or at or beyond a band's edge. Against 18 measured binding energies HSE06 missed by 0.21 eV on average and by at most 0.74, nearly always binding too strongly. Other functionals' values weren't checked against measurements. Levels in wide-gap oxides and nitrides are probably less sure, since they move with the share of exact exchange. The large cell moved about 95% of r²SCAN's levels and bindings by 0.09 eV or less, though it tends to move a layered host's further. Searching 61 defects again, with three times the random moves, found a lower state in HSE06 for 5 of them, by 0.2 to 0.5 eV, and at 7 of 183 stable charges.", "definitions": "The two parts are nearest neighbours of their kinds of site, and an interstitial lies beside its partner or on an atom beside it. A binding energy is the separate parts' energy less the pair's, so it's positive where they attract. At a fixed charge the parts share it in the cheapest way that their counted states allow, which may leave a hole (h⁺) or an electron (e⁻) to the crystal. At a given Fermi level each has its own stable charge, and electrons come and go at that level. A neutral defect is the lowest of its neutral state and its charged ones with their carriers given to the crystal, at the band's edge or self-trapped. Each charge has the lowest sites, shape and spin that were found for it, so a level may join states on unlike sites. Levels are thermodynamic. Stable charges, structures and unlabelled values are HSE06's. A level at or just beyond an edge is of a localised state, and may lie inside the real gap, above all where HSE06's is too narrow. Another functional's values are for the same charges, from its own valence band, and may lie outside its own gap. They're left out where no such state was obtained in it, or its lowest isn't counted. A state isn't counted if a carrier has over 30% of its weight spread on the far half of the atoms, so shallow, hydrogen-like levels are missing, and such a donor or acceptor shows as charged across the gap. Nor is one in which the host breaks down at an extreme charge, by joining its anions with more holes than the parts bring or by further atoms leaving their sites, though most that have a milder charge's shape do count, as do most pairs with v_O at +2. Such states weren't searched in full. A state's energy is its cell's less the perfect cell's, with its electrons exchanged at the valence band's top and no reservoir for its atoms. Its nearest atoms are in Å from its middle. An atom's moment is the spin in its share of the cell, which can be a neighbour's dangling bond's. A small v is a vacancy.", "band_gap_eV": {"HSE06": 5.7, "PBE0": 6.45, "r2SCAN": 4.44}, "binding_energies": {"at_fixed_charge": [{"reaction": "Zr_Sc(+1) + H_i(+1) → Zr_Sc–H_i(+2)", "binding_eV": {"HSE06": -0.21, "PBE0": -0.21, "r2SCAN": -0.21, "r2SCAN_in_the_large_cell": -0.21}}, {"reaction": "Zr_Sc(+1) + H_i(-1) → Zr_Sc–H_i(0)", "binding_eV": {"HSE06": 0.47, "PBE0": 0.47, "r2SCAN": 0.45, "r2SCAN_in_the_large_cell": 0.46}}, {"reaction": "Zr_Sc(-1) + H_i(-1) → Zr_Sc–H_i(-2)", "binding_eV": {"HSE06": -0.06, "PBE0": -0.06, "r2SCAN": -0.06, "r2SCAN_in_the_large_cell": -0.05}}], "by_fermi_level_in_HSE06": [{"fermi_level": "the host's own trapped hole's", "reaction": "Zr_Sc(+1) + H_i(+1) → Zr_Sc–H_i(+2)", "binding_eV": {"HSE06": -0.21}}, {"fermi_level": "mid-gap", "reaction": "Zr_Sc(+1) + H_i(+1) → Zr_Sc–H_i(+2)", "binding_eV": {"HSE06": -0.21}}, {"fermi_level": "the conduction band's bottom", "reaction": "Zr_Sc(-1) + H_i(-1) → Zr_Sc–H_i(-2)", "binding_eV": {"HSE06": -0.06}}], "between_neutral_defects_in_HSE06": {"binding_eV": {"HSE06": 3.52}, "with_their_carriers_in_the_crystal": []}}, "stable_charges_in_HSE06": [2, 0, -2], "charge_transition_levels": [{"transition": "(+2/0)", "above_valence_band_eV": {"HSE06": 3.45, "PBE0": 3.83, "r2SCAN": 2.64, "r2SCAN_in_the_large_cell": 2.63}, "below_conduction_band_in_HSE06_eV": 2.24}, {"transition": "(0/-2)", "above_valence_band_eV": {"HSE06": 5.48, "PBE0": 5.87, "r2SCAN": 4.64, "r2SCAN_in_the_large_cell": 4.63}, "below_conduction_band_in_HSE06_eV": 0.22}], "levels_of_metastable_charges_between": [{"transition": "(+2/+1)", "above_valence_band_eV": {"HSE06": 5.18, "r2SCAN": 4.14}, "below_conduction_band_in_HSE06_eV": 0.52}, {"transition": "(+1/0)", "above_valence_band_eV": {"HSE06": 1.72, "r2SCAN": 1.13}, "below_conduction_band_in_HSE06_eV": 3.97}, {"transition": "(0/-1)", "above_valence_band_eV": {"HSE06": 5.59, "r2SCAN": 4.7}, "below_conduction_band_in_HSE06_eV": 0.11}, {"transition": "(-1/-2)", "above_valence_band_eV": {"HSE06": 5.37, "r2SCAN": 4.58}, "below_conduction_band_in_HSE06_eV": 0.33}], "parts_alone": {"Zr_Sc": {"stable_charges_in_HSE06": [1, -1], "charge_transition_levels": [{"transition": "(+1/-1)", "above_valence_band_eV": {"HSE06": 5.21, "PBE0": 5.6, "r2SCAN": 4.38, "r2SCAN_in_the_large_cell": 4.37}, "below_conduction_band_in_HSE06_eV": 0.48}], "levels_of_metastable_charges_between": [{"transition": "(+1/0)", "above_valence_band_eV": {"HSE06": 5.24, "PBE0": 5.62, "r2SCAN": 4.38, "r2SCAN_in_the_large_cell": 4.37}, "below_conduction_band_in_HSE06_eV": 0.46}, {"transition": "(0/-1)", "above_valence_band_eV": {"HSE06": 5.19, "PBE0": 5.57, "r2SCAN": 4.38, "r2SCAN_in_the_large_cell": 4.37}, "below_conduction_band_in_HSE06_eV": 0.51}]}, "H_i": {"stable_charges_in_HSE06": [1, -1], "charge_transition_levels": [{"transition": "(+1/-1)", "above_valence_band_eV": {"HSE06": 3.79, "PBE0": 4.17, "r2SCAN": 2.97, "r2SCAN_in_the_large_cell": 2.96}, "below_conduction_band_in_HSE06_eV": 1.9}], "levels_of_metastable_charges_between": [{"transition": "(+1/0)", "above_valence_band_eV": {"HSE06": 5.4, "r2SCAN": 4.41}, "below_conduction_band_in_HSE06_eV": 0.3}, {"transition": "(0/-1)", "above_valence_band_eV": {"HSE06": 2.19, "r2SCAN": 1.52}, "below_conduction_band_in_HSE06_eV": 3.51}]}}, "states": [{"method": "HSE06", "charge": 2, "stable_for_fermi_levels_eV": [0.0, 3.45], "net_spin_μB": 0, "structure": "One H lies between the sites, with 1 O at 0.99 Å. One Zr lies on a 6-fold site of Sc, with 6 O at 2.06 to 2.15 Å. Those two atoms are 3.01 Å apart.", "energy_eV": {"HSE06": -2071.814}, "of_which_Kumagai_Oba_correction_eV": 0.523, "nearest_atoms": ["H -0.11 -1.50 -0.09", "Zr 0.11 1.50 0.09", "O -0.81 -1.81 -0.73", "O 1.11 -1.90 0.97", "O 1.17 3.00 -0.83", "O -0.95 3.00 1.03", "O 1.59 0.78 1.36", "O -1.38 0.79 -1.19", "Sc 0.15 -3.61 0.13", "O -1.07 0.33 1.47", "O 1.26 0.33 -1.29", "Sc -2.47 -0.57 0.12", "Sc -0.22 -0.57 -2.48", "Sc 2.62 -0.64 0.08", "Sc 0.45 -0.64 2.60"], "next_state_found": {"method": "HSE06", "higher_by_eV": {"HSE06": 0.18}, "net_spin_μB": 0, "structure": "One H lies between the sites, with 1 O at 0.99 Å. One Zr lies on a 6-fold site of Sc, with 6 O at 2.07 to 2.14 Å. Those two atoms are 2.88 Å apart."}}, {"method": "HSE06", "charge": 1, "stable_for_fermi_levels_eV": null, "net_spin_μB": 1, "structure": "One Zr lies on a 6-fold site of Sc, with 6 O at 2.07 to 2.14 Å and 1 H at 2.33 Å. One H lies between the sites, with 6 O at 2.18 to 2.37 Å, 3 Sc at 2.26 to 2.35 Å and 1 Zr at 2.33 Å. Those two atoms are 2.33 Å apart. Its largest moments, in μB, are 0.59 on H.", "energy_eV": {"HSE06": -2066.636}, "of_which_Kumagai_Oba_correction_eV": 0.17}, {"method": "HSE06", "charge": 0, "stable_for_fermi_levels_eV": [3.45, 5.48], "net_spin_μB": 0, "structure": "One Zr lies on a 6-fold site of Sc, with 1 H at 2.04 Å and 6 O at 2.07 to 2.22 Å. One H lies between the sites, with 1 Zr at 2.04 Å, 3 Sc at 2.11 to 2.45 Å and 6 O at 2.29 to 2.48 Å. Those two atoms are 2.04 Å apart.", "energy_eV": {"HSE06": -2064.912}, "of_which_Kumagai_Oba_correction_eV": 0, "nearest_atoms": ["Zr 0.44 0.64 -0.66", "H -0.44 -0.64 0.66", "O -0.50 -0.82 -1.79", "O 1.77 -0.80 0.06", "O -1.04 1.56 0.51", "Sc 0.84 -2.02 1.61", "Sc -1.82 0.26 1.98", "O 1.67 1.83 0.63", "O -0.63 1.84 -2.13", "O 2.02 1.38 -2.03", "O -0.61 -1.25 2.89", "Sc -1.87 -2.07 -0.71", "O -2.92 -0.71 0.51", "O -0.63 -3.11 0.62"], "next_state_found": {"method": "HSE06", "higher_by_eV": {"HSE06": 0.08}, "net_spin_μB": 0, "structure": "One Zr lies on a 6-fold site of Sc, with 1 H at 2.01 Å and 6 O at 2.10 to 2.18 Å. One H lies between the sites, with 1 Zr at 2.01 Å, 3 Sc at 2.21 to 2.22 Å and 6 O at 2.35 to 2.37 Å. Those two atoms are 2.01 Å apart."}}, {"method": "HSE06", "charge": -1, "stable_for_fermi_levels_eV": null, "net_spin_μB": 1, "structure": "One Zr lies on a 6-fold site of Sc, with 1 H at 1.98 Å and 6 O at 2.06 to 2.37 Å. One H lies between the sites, with 1 Zr at 1.98 Å, 3 Sc at 2.12 to 2.22 Å and 6 O at 2.37 to 2.44 Å. Those two atoms are 1.98 Å apart. Its largest moments, in μB, are 0.40 on Zr and 0.11 on H.", "energy_eV": {"HSE06": -2059.324}, "of_which_Kumagai_Oba_correction_eV": 0.021}, {"method": "HSE06", "charge": -2, "stable_for_fermi_levels_eV": [5.48, 5.7], "net_spin_μB": 0, "structure": "One Zr lies on a 6-fold site of Sc, with 6 O at 2.07 to 2.42 Å. One H lies between the sites, with 4 Sc at 2.09 to 2.26 Å and 6 O at 2.34 to 2.44 Å. Those two atoms are 3.91 Å apart.", "energy_eV": {"HSE06": -2053.956}, "of_which_Kumagai_Oba_correction_eV": 0.201, "nearest_atoms": ["Zr -0.40 -1.86 0.45", "H 0.40 1.86 -0.45", "O -1.80 -0.60 -0.40", "O -1.80 -2.48 1.85", "Sc 1.66 0.88 0.90", "Sc -0.58 0.56 -1.76", "O 0.58 -3.00 -1.02", "Sc -0.95 3.16 0.53", "O 0.83 -3.06 1.73", "O 0.89 -0.44 -0.55", "Sc 1.71 3.17 -1.74", "O -1.88 1.99 -0.98", "O 0.49 2.40 1.83", "O 0.39 -0.33 2.14", "O 2.81 1.84 -0.55", "O 0.39 1.99 -2.88", "O 0.50 4.30 -0.43"], "next_state_found": {"method": "HSE06", "higher_by_eV": {"HSE06": 0.03}, "net_spin_μB": 0, "structure": "One Zr lies on a 6-fold site of Sc, with 6 O at 2.09 to 2.25 Å. One H lies between the sites, with 4 Sc at 2.07 to 2.29 Å and 6 O at 2.33 to 2.45 Å. Those two atoms are 4.20 Å apart."}}, {"method": "HSE06", "charge": -3, "stable_for_fermi_levels_eV": null, "net_spin_μB": 1, "structure": "One Zr lies on a 6-fold site of Sc, with 6 O at 2.10 to 2.24 Å. One H lies between the sites, with 3 Sc at 1.98 to 2.08 Å and 3 O at 2.25 to 2.27 Å. Those two atoms are 2.99 Å apart. Its largest moments, in μB, are 0.22 on Sc and 0.13 on Sc.", "energy_eV": {"HSE06": -2047.548}, "of_which_Kumagai_Oba_correction_eV": 0.545}, {"method": "HSE06", "charge": -4, "stable_for_fermi_levels_eV": null, "net_spin_μB": 0, "structure": "One Zr lies 0.30 Å from a 6-fold site of Sc, with 6 O at 2.09 to 2.24 Å. One H lies between the sites, with 3 Sc at 1.97 to 2.20 Å and 3 O at 2.25 to 2.31 Å. Those two atoms are 3.01 Å apart.", "energy_eV": {"HSE06": -2041.441}, "of_which_Kumagai_Oba_correction_eV": 1.089}], "search": {"charges_tried": [-4, -3, -2, -1, 0, 1, 2], "r2SCAN_relaxations_in_the_small_cell": 447, "r2SCAN_relaxations_in_the_main_cell": 48, "HSE06_relaxations": 20}, "host_crystal": {"lattice": "relaxed in r²SCAN", "primitive_cell_Å": ["4.9176 4.9176 4.9176", "4.9176 -4.9176 -4.9176", "-4.9176 4.9176 -4.9176"], "atoms_Å": ["Sc 0.0000 0.0000 0.0000", "Sc 0.0000 4.9176 0.0000", "Sc 0.0000 0.0000 -4.9176", "Sc 4.9176 0.0000 0.0000", "Sc -2.1054 4.9176 -2.4588", "Sc 7.0231 0.0000 -2.4588", "Sc 2.1054 0.0000 -2.4588", "Sc 2.8122 4.9176 -2.4588", "Sc 2.4588 2.8122 0.0000", "Sc 2.4588 2.1054 -4.9176", "Sc 7.3764 2.1054 0.0000", "Sc -2.4588 2.8122 -4.9176", "Sc 0.0000 2.4588 -7.0231", "Sc 4.9176 2.4588 2.1054", "Sc 4.9176 2.4588 -2.8122", "Sc 0.0000 2.4588 -2.1054", "O 0.9392 1.3915 -3.6275", "O 3.9784 3.5261 -1.2901", "O -0.9392 3.5261 -3.6275", "O 5.8568 1.3915 -1.2901", "O 0.9392 8.4438 -1.2901", "O 3.9784 -3.5261 -3.6275", "O -0.9392 6.3091 -1.2901", "O 5.8568 -1.3915 -3.6275", "O 1.2901 5.8568 -3.5261", "O 3.6275 -0.9392 -1.3915", "O 1.2901 3.9784 -1.3915", "O 3.6275 0.9392 -3.5261", "O 3.6275 5.8568 3.5261", "O 1.2901 -0.9392 -8.4438", "O 3.6275 3.9784 1.3915", "O 1.2901 0.9392 -6.3091", "O 1.3915 6.2077 0.9392", "O 3.5261 -1.2901 -5.8568", "O 3.5261 6.2077 -0.9392", "O 1.3915 -1.2901 -3.9784", "O 3.5261 3.6275 -3.9784", "O 1.3915 1.2901 -0.9392", "O 1.3915 3.6275 -5.8568", "O 3.5261 1.2901 0.9392"], "static_permittivity_in_r2SCAN_xx_yy_zz": [15.6, 15.6, 15.6], "supercells": {"small": {"atoms": 80, "nearest_image_Å": 9.8}, "main": {"atoms": 160, "nearest_image_Å": 13.9, "matrix": [[1, 2, 1], [-2, -1, -1], [-1, 0, 1]], "k_point": [-0.02, -0.23, 0.5]}, "large": {"atoms": 320, "nearest_image_Å": 17}}}, "notes_on_the_results": {"notes_with_values_in_HSE06_unless_they_name_another_method": ["In HSE06 the host traps a hole by itself, 0.19 eV from the band's edge, so a further one that a defect holds no more than 0.05 eV deeper isn't counted."]}, "run_times": ["search of many r²SCAN relaxations, four at a time, in the small cell, 11 runs (80 to 81 atoms): 790 to 1,579 s each on 16 vCPUs (AMD EPYC).", "r²SCAN relaxation, in the main cell, 49 runs: 52 to 535 s each on 8 vCPUs (AMD EPYC, Intel Xeon).", "HSE06 band edges, in the primitive cell (40 atoms): 11 s on 32 vCPUs (AMD EPYC).", "r²SCAN band edges, in the primitive cell, 2 runs (40 atoms): 11 to 17 s each on 32 vCPUs (AMD EPYC).", "HSE06 relaxation, in the main cell, 21 runs: 6 to 16 s each on one H100.", "r²SCAN relaxation, in the large cell, 4 runs: 5 to 8 s each on one H100.", "PBE0 relaxation, in the main cell, 4 runs: 6 to 7 s each on one H100.", "PBE0 band edges, in the primitive cell (40 atoms): 13 s on 32 vCPUs (AMD EPYC)."]}